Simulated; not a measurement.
{"formula": "Bi2Ge3O9", "space_group": "P6_3/m", "property": "the elastic constants, and the bulk, shear and Young's moduli, in a hybrid", "method": {"name": "small strains in a hybrid, starting from the crystal as relaxed in PBE0", "program": "dft", "run_in": "PBE0", "as_run": ["The DFT code strained the relaxed crystal in PBE0. Its stresses are corrected for a coarse k-mesh by runs of r²SCAN."], "in_general": "The crystal is strained slightly along each independent direction, in the hybrid that relaxed it and its own magnetic order. Each cell's atoms are relaxed on a coarse k-mesh, and r²SCAN's change of stress on a fine one corrects for that, except in a magnetic or correlated insulator, or where a strain nearly closes r²SCAN's gap. The moduli are Hill's means at 0 K. The DFT code relaxes the crystal and each strained cell's atoms, and gives the stresses. Our own scripts combine them and fit the constants."}, "notes": ["The DFT code strained the relaxed crystal in PBE0. Its stresses are corrected for a coarse k-mesh by runs of r²SCAN."], "values": {"bulk_modulus_in_GPa": 39, "shear_modulus_in_GPa": 32, "Young's_modulus_in_GPa": 76}, "structure": {"cell": {"a": 7.046, "c": 10.002}, "sites": [["Bi", "4f", "1/3", "2/3", 0.0189], ["Ge", "6h", 0.2892, 0.0724, 0.25], ["O", "6h", 0.0643, 0.8019, 0.25], ["O", "12i", 0.0808, 0.6532, 0.6049]], "relaxed_in": "PBE0", "starting_structure": "a measured one from the Crystallography Open Database"}, "notes_on_the_results": {"notes": ["Elastic constants in GPa (atoms relaxed under strains of about 1%, x along a and y in the plane of a and b): C₁₁ = 96.9, C₁₂ = 7.9, C₁₃ = 20.5, C₃₃ = 63.4, C₄₄ = 26.4.", "A polycrystal, by Hill's mean: bulk modulus 39.1 GPa, shear modulus 32.2 GPa, Young's modulus 75.7 GPa, Poisson's ratio 0.18.", "Held at the hybrid's lattice and not its own, and with its atoms relaxed, r²SCAN gives a bulk modulus of 41.0 GPa and a shear modulus of 32.8 GPa."]}, "run_times": {"this_calculation": ["r²SCAN relaxation in a fixed cell for the elastic constants, 5 runs (28 atoms, 48 k-points): from 10 s (5 steps) to 49 s (6 steps) on 16 vCPUs, summing to 2.1 min.", "PBE0 relaxation in a fixed cell for the elastic constants, 4 runs (28 atoms, 2×2×2 k-mesh): from 14 s (3 steps) to 40 s (4 steps) on 16 vCPUs (AMD EPYC), summing to 1.8 min.", "r²SCAN single point for the elastic constants, 6 runs (28 atoms): from 6 s (2×2×2 k-mesh) to 9 s (48 k-points) on 4 vCPUs (AMD EPYC), summing to 47 s.", "r²SCAN single point for the elastic constants, 2 runs (28 atoms, 48 k-points): 9 s each on 16 vCPUs (AMD EPYC).", "Together these used 71 vCPU-minutes."]}}